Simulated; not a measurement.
{"formula": "Sm2Rh3Ge5", "space_group": "Ibam", "property": "Bader charges", "method": {"name": "r²SCAN, with Bader's analysis of the density", "program": "our DFT code", "known_error": "In our tests on ten compounds of lanthanides with 4f in the core, our DFT code's charge on the lanthanide was 0.03 to 0.08 e higher than VASP's, and no other element's differed by more."}, "notes": ["Sites are numbered by element in the order of the structure's list, and are given only where an element's atoms differ by 0.05 e or more.", "A Bader charge is not an oxidation state: in a salt it's usually smaller, and in an alloy it also counts how the atoms share the space.", "Our own script averages the atoms' charges, and gives any maximum of the density on a bond between two like atoms of a non-metal or metalloid to those atoms.", "Electrons between the atoms, as in an electride, count as an atom's unless the density has a maximum there.", "The remaining notes are on the crystal's structure and ground state.", "Sm is calculated as trivalent, with its 4f electrons held in the core, so their moment and levels are left out. Its PAW file is pslibrary's, regenerated with an added f projector that was set by agreement with VASP."], "caution": "The crystal's structure or ground state is in some doubt; see the notes after the results.", "structure": {"cell": {"a": 10.063, "b": 11.947, "c": 6.006}, "sites": [["Sm", "8j", 0.2303, 0.3666, 0], ["Rh", "4a", 0, 0, 0.25], ["Rh", "8j", 0.1068, 0.6411, 0], ["Ge", "4b", 0.5, 0, 0.25], ["Ge", "8g", 0, 0.2222, 0.25], ["Ge", "8j", 0.1607, 0.0991, 0]], "relaxed_in": "r²SCAN", "starting_structure": "a calculated one from the Materials Project"}, "values": {"mean_charges_e": {"Sm": 1.6, "Rh": -0.84, "Ge": -0.14}, "charges_of_unlike_sites_e": {"Rh1": -0.63, "Rh2": -0.95, "Ge1": -0.06, "Ge2": -0.12, "Ge3": -0.19}, "mean_basin_volumes_Å3": {"Sm": 18.2, "Rh": 19.4, "Ge": 17.2}}, "ground_state": {"method": "r²SCAN", "program": "our DFT code", "energy_above_hull_meV_per_atom": 0, "magnetic_order_without_4f_moments": "antiferromagnetic", "kind_of_order_is_decided_in_this_method": false}, "notes_on_the_results": {"notes": ["The remaining notes are on the crystal's structure and ground state.", "The crystal's relaxation began in space group C2/c with 20 atoms in the primitive cell, and ended within 0.03 Å of the higher symmetry of space group Ibam.", "The magnetic order is undecided, since the lowest states are too close to rank with confidence. DFT often gives a metal weak moments, outside its 4f shells, that the real one lacks, so this one's may not be real. In the real crystal, ordered 4f spins can induce such weak moments, and set their order."]}, "run_times": {"this_property": ["Our DFT code, r²SCAN single point with Bader charges (40 atoms, 144 k-points, spin-polarised): 21 min on 16 vCPUs (AMD EPYC)."]}}